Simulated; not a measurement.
{"reaction": "[B(H₃SiO₄)(OH)₂] + H₄SiO₄ ⇌ [B(H₃SiO₄)₂(OH)] + H₂O", "what": "Exchange of hydroxide, oxide or water for H₄SiO₄, to give B(III) with 2 × silicate, at a net charge of 0", "ligand": {"name": "silicate", "as_a_neutral_molecule": "H₄SiO₄", "SMILES_without_its_movable_protons,_and_with_its_donors_numbered": "[O-:1][Si]([O-:2])([O-:3])[O-:4]"}, "about": "An equilibrium in water at 25 °C and infinite dilution, of the sort that decides what wet etches, cleans and polishes dissolve and keep in solution. A complex here has one central atom, and is given in its lowest form found, with whatever number of bound waters that has. Ions and ligands are crossed to fill series, so many of these species would really precipitate, polymerise or react further, or form too slowly to be seen, and none of that is considered.", "series": ["Exchange of hydroxide, oxide or water for H₄SiO₄, to give M(III) with 2 × silicate, at a net charge of 0", "Exchange of hydroxide, oxide or water for L, with a charge of 0, to give B(III) with 2 × L, at a net charge of 0", "Exchange of hydroxide, oxide or water for H₄SiO₄, to give B(III) with n × silicate, at a net charge of 0", "Exchange of hydroxide, oxide or water for H₄SiO₄, to give B(III) with 2 × silicate, at a net charge of q"], "method": {"solvent": "There are two models of the water, both inside a continuum. The fuller one gives each solute 12 explicit outer waters, beyond any that are bound to its centre. The other has no outer waters. The continuum has no hydrogen bonds, and hydrates small or highly charged ions too weakly, so without outer waters a reaction that neutralises charge is often too favourable by many powers of ten.", "structures": "The learned potential OrbMol-v2, with a cheap continuum and corrections from DFT, searched the number of bound waters, the donors, the protons' places, the shape and the conformation. The lowest forms were then relaxed in B3LYP-D4 by PySCF, in C-PCM water with SMD's radii, with def2-SVP on H to F, def2-TZVP on heavier atoms (less the main groups' f functions), and diffuse functions on N, chalcogens and halogens. They were ranked by their free energy in ωB97M-V, the main method, less 8 kJ/mol for each bound water, which is our estimate of its gain from outer waters. The lowest was given outer waters, as were any close second and any likely form with one or two more bound waters, which may last only among outer ones. The lowest of those was then taken, by that method and the potential's vibrations, or by DFT's own where those were in doubt. It's used in every method. The model with no outer waters uses the form from which that cluster was begun, which needn't be its own lowest. Except under its clusters, a species is described below as it is with no outer waters.", "outer_waters": "The learned potential searched about 250 arrangements of the outer waters on that form, and B3LYP-D4 relaxed the whole of the likeliest cluster in which the solute keeps its protons and ligands. Its vibrations are from one-sided differences of DFT's forces, less the potential's estimate of their anharmonic error. A solute X has the chemical potential of X(H₂O)₁₂, less that of (H₂O)₁₂ at a twelfth of the liquid's concentration. One minimum so stands for the liquid's many arrangements. Bound waters may come off as it relaxes, which leaves more than 12 outer ones, and those further ones are subtracted at water's own chemical potential. The solute's conformation isn't searched again among the waters, so it may keep an inner hydrogen bond that they would really open. A free ligand, or an ion with only water's ligands, usually has the mean of two or three independent searches. Any CCSD(T) value with outer waters is ωB97M-V's, plus what CCSD(T) changes in the reaction without them, in which each proton is for this counted as H₃O⁺ less H₂O. There is none if a species has another form among the waters.", "free_energies": "All methods share the terms for nuclear motion: a rigid rotor with B3LYP-D4's unscaled harmonic vibrations, from differences of its forces, with Grimme's free-rotor entropy for modes under about 100 cm⁻¹. Small imaginary wavenumbers, which waters' nearly free turns often give, count as real. The terms include the spin's multiplicity and the symmetry number, which for a complex and its clusters is that of its donors on the nearest ideal polyhedron, halved if it's chiral and its ligand isn't. A linear complex has the whole molecule's, if that is larger. Other forms, conformers and orbital degeneracy aren't counted. Solutes are at 1 mol/L, and water is the pure liquid.", "energies": "Final energies are single points by PySCF, in the def2-TZVPD basis with density fitting, in SMD's continuum of water at 25 °C, with SMD18's radii for Br and I and at least 2 Å for each metal. Elements past Kr have def2's scalar-relativistic core potentials, and there is no other relativity, no spin–orbit coupling and no counterpoise correction. The second continuum is C-PCM, with 1.2 times the van der Waals radii (1.32 Å for H, and at least 2.4 Å for metals) and no surface tensions. The values in a vacuum are on the same structures. There most ions with two or more negative charges don't bind their last electrons, which only the basis holds in. CCSD(T) is a composite estimate of its basis limit in a vacuum, with ωB97M-V's solvation energy added: Hartree–Fock in quadruple zeta, MP2's correlation extrapolated from triple and quadruple zeta (both by PySCF), and Psi4's DLPNO-CCSD(T) less its local MP2 in triple zeta, with its normal cut-offs, but for a tight one on pairs and looser ones on triples. The bases are jun-cc-pV(n+d)Z for H, B to F and Al to Cl, cc-pwCVnZ for the d block, and aug-cc-pwCVnZ less its highest diffuse shell for the heavier p block, with core potentials from Cu on. The d block's outer cores and the heavier p block's d shells are correlated, and other cores are frozen. On 14 small reactions of ours, the local approximation was 0.014 eV (0.6% of their mean size) from canonical CCSD(T) on average, and at most 0.04 eV (3%), and bound every complex a little too weakly.", "water": "With outer waters, a water molecule's chemical potential is the step from (H₂O)₁₂ to (H₂O)₁₃, by the means of about 16 searches of each. Without them, it's that of one molecule in the continuum, at 55.34 mol/L.", "properties": "Charges, spins and Wiberg's bond orders are of ωB97M-V's orbitals in SMD, in intrinsic atomic orbitals that are built on the free atoms' Hartree–Fock orbitals. The frontier levels are that calculation's too, where the lowest empty one is often a diffuse state, and the dipole is about the centre of mass.", "tests": "Of 464 species that were searched again with twice the starts, 13 came out over 14 kJ/mol lower with outer waters, which is 2.5 powers of ten in a constant, and 13 as much higher. The largest fall was 25 kJ/mol. Of 925 searches of outer waters on ions that had several, 1 ended over 25 kJ/mol above their middle one, or the lower of two. Such a stray is left out, but wouldn't be noticed in a complex with a ligand, which nearly always has only one. In 189 reactions with no outer waters, ωB97M-V/def2-QZVPPD was 2.9 kJ/mol from the main method on average (4.2% of their free energies' mean size). In 189 reactions with no outer waters, ωB97M-V by Psi4 was 0.9 kJ/mol from the main method on average (1.3% of their free energies' mean size).", "runs": "The runs below include those on rival forms, whose warnings needn't apply to the forms that are used."}, "results": [{"model": "with 12 outer waters", "equation": "[B(H₃SiO₄)(OH)₂] + H₄SiO₄ ⇌ [B(H₃SiO₄)₂(OH)] + H₂O", "known_error": "We found too few measured constants of this sort to check it. As a rough guide, this is the check of our binding constants. Against 553 binding constants that were measured, or follow from measured constants, ωB97M-V's values with 12 outer waters were 2.5 powers of ten off on average (50% of their mean size), with a mean error of +1.8.", "scatter": "Independent searches of one solute's outer waters scatter by about 6 kJ/mol, which here is a standard deviation of about 1.5 in the value.", "log₁₀ K of exchange": {"ωB97M-V": -2.1, "PBE0-D3(BJ)": -2.2, "r²SCAN-D4": -2.9, "CCSD(T)": -2.2}, "agreement": "The 4 methods agree in sign, and span 0.8, or 38% of ωB97M-V's value. They share the structures and the model of the water, whose errors aren't in that spread."}, {"model": "with no outer waters", "equation": "[B(H₃SiO₄)(OH)₂] + H₄SiO₄ ⇌ [B(H₃SiO₄)₂(OH)] + H₂O", "known_error": "We found too few measured constants of this sort to check it. As a rough guide, this is the check of our binding constants. Against 553 binding constants that were measured, or follow from measured constants, ωB97M-V's values with no outer waters were 9.3 powers of ten off on average (185% of their mean size), with a mean error of +9.3.", "log₁₀ K of exchange": {"ωB97M-V": -2.5, "PBE0-D3(BJ)": -2.0, "r²SCAN-D4": -2.1, "LC-ωPBE-D3(BJ)": -2.3, "CCSD(T)": -2.5}, "agreement": "The 5 methods agree in sign, and span 0.5, or 20% of ωB97M-V's value. They share the structures and the model of the water, whose errors aren't in that spread.", "in_another_continuum": {"ωB97M-V in C-PCM": -1.9}}], "free_energy's_parts_kJ_per_mol": {"ωB97M-V energy in a vacuum": -13.5, "ωB97M-V SMD solvation": -0.4, "B3LYP-D4 nuclear motion, with spin and symmetry": 27.9, "total with no outer waters": 14.0, "ωB97M-V change to the model with outer waters": -2.2, "total with 12 outer waters": 11.8}, "species": [{"species": "[B(H₃SiO₄)(OH)₂]", "spin": "singlet", "coordination_number": 3, "shape": "trigonal planar", "bonds_to_the_centre": [{"donor": "O of H₃SiO₄", "B3LYP-D4_lengths_Å": [1.374], "ωB97M-V_bond_orders": [0.94]}, {"donor": "OH", "B3LYP-D4_lengths_Å": [1.367, 1.369], "ωB97M-V_bond_orders": [1.01, 1.0]}], "ωB97M-V_charges_e": {"B": 0.99, "H₃SiO₄": -0.36, "OH, on average": -0.32}, "the_ligands'_movable_protons_are_on": {"O": 3}, "most_positive_proton": {"on": "O", "ωB97M-V_charge_e": 0.428, "B3LYP-D4_bond_length_Å": 0.969}, "ωB97M-V_levels_eV": {"highest filled": -11.567, "lowest empty": 0.49}, "ωB97M-V_dipole_D": 1.95, "ωB97M-V_SMD_solvation_energy_kJ_per_mol": -81.9, "CCSD_T1_diagnostic": 0.0115, "B3LYP-D4_zero_point_energy_kJ_per_mol": 213.3, "symmetry_number": 2, "searched": {"relaxations by the learned potential": 220, "constitutions ranked by DFT": 8, "forms that DFT began to relax": 8}, "its_clusters_with_outer_waters": [{"hydrogen_bonds_given_to_the_outer_waters": 5, "hydrogen_bonds_taken_from_them": 5, "ωB97M-V_charge_on_them_e": 0.19, "B3LYP-D4_bonds_to_the_centre_Å": {"O of H₃SiO₄": [1.375], "OH": [1.367, 1.37]}, "ωB97M-V_chemical_potential_less_that_with_no_outer_waters_kJ_per_mol": 0.6}]}, {"species": "H₄SiO₄", "spin": "singlet", "the_ligands'_movable_protons_are_on": {"O": 4}, "most_positive_proton": {"on": "O", "ωB97M-V_charge_e": 0.428, "B3LYP-D4_bond_length_Å": 0.969}, "ωB97M-V_most_negative_donor's_charge_e": -0.92, "ωB97M-V_levels_eV": {"highest filled": -11.719, "lowest empty": 0.585}, "ωB97M-V_dipole_D": 0.04, "ωB97M-V_SMD_solvation_energy_kJ_per_mol": -61.8, "CCSD_T1_diagnostic": 0.011, "B3LYP-D4_zero_point_energy_kJ_per_mol": 146.7, "symmetry_number": 2, "searched": {"relaxations by the learned potential": 176, "constitutions ranked by DFT": 1, "forms that DFT began to relax": 5}, "its_clusters_with_outer_waters": [{"hydrogen_bonds_given_to_the_outer_waters": 4, "hydrogen_bonds_taken_from_them": 5, "ωB97M-V_charge_on_them_e": 0.13, "ωB97M-V_chemical_potential_less_that_with_no_outer_waters_kJ_per_mol": 3.9}, {"hydrogen_bonds_given_to_the_outer_waters": 4, "hydrogen_bonds_taken_from_them": 5, "ωB97M-V_charge_on_them_e": 0.13, "ωB97M-V_chemical_potential_less_that_with_no_outer_waters_kJ_per_mol": 3.7}, {"hydrogen_bonds_given_to_the_outer_waters": 4, "hydrogen_bonds_taken_from_them": 5, "ωB97M-V_charge_on_them_e": 0.12, "ωB97M-V_chemical_potential_less_that_with_no_outer_waters_kJ_per_mol": 6.5}]}, {"species": "[B(H₃SiO₄)₂(OH)]", "spin": "singlet", "coordination_number": 3, "shape": "trigonal planar", "bonds_to_the_centre": [{"donor": "O of H₃SiO₄", "B3LYP-D4_lengths_Å": [1.371, 1.372], "ωB97M-V_bond_orders": [0.95, 0.95]}, {"donor": "OH", "B3LYP-D4_lengths_Å": [1.364], "ωB97M-V_bond_orders": [1.03]}], "ωB97M-V_charges_e": {"B": 0.98, "H₃SiO₄, on average": -0.34, "OH": -0.3}, "the_ligands'_movable_protons_are_on": {"O": 6}, "most_positive_proton": {"on": "O", "ωB97M-V_charge_e": 0.432, "B3LYP-D4_bond_length_Å": 0.97}, "ωB97M-V_levels_eV": {"highest filled": -11.553, "lowest empty": 0.445}, "ωB97M-V_dipole_D": 5.63, "ωB97M-V_SMD_solvation_energy_kJ_per_mol": -113.3, "CCSD_T1_diagnostic": 0.0117, "B3LYP-D4_zero_point_energy_kJ_per_mol": 305.7, "symmetry_number": 2, "searched": {"relaxations by the learned potential": 308, "constitutions ranked by DFT": 7, "forms that DFT began to relax": 9}, "other_forms": [{"form": "[B(H₃SiO₄)₂(OH)(H₂O)]", "spin": "singlet", "shape": "tetrahedral", "donors": {"O of H₃SiO₄": 2, "OH": 1, "H₂O": 1}, "the_ligands'_movable_protons_are_on": {"O": 6}, "free_energy_above_it_with_no_outer_waters_kJ_per_mol": {"ωB97M-V": 24.7, "PBE0-D3(BJ)": 27.5, "r²SCAN-D4": 24.5, "LC-ωPBE-D3(BJ)": 25.3}}], "B3LYP-D4_harmonic_wavenumbers_cm⁻¹": "49 53 72 76 122 138 179 186 219 250 271 286 305 306 340 350 365 374 381 389 413 460 529 590 600 615 664 756 781 793 801 824 891 899 912 914 936 942 1029 1051 1062 1131 1354 1374 3532 3545 3785 3788 3805 3811 3813", "B3LYP-D4_atoms_Å": "B 0.000 0.000 0.000; O -2.451 -2.176 2.366; Si -1.760 -2.057 0.901; O -0.727 -0.797 0.848; O -0.822 -3.352 0.511; O -3.011 -1.861 -0.119; O 0.182 -0.300 -1.326; Si -0.011 -1.522 -2.381; O 0.645 -2.914 -1.846; O -1.642 -1.671 -2.563; O 0.754 -1.049 -3.733; O 0.580 1.146 0.459; H -1.901 -2.307 3.153; H -1.221 -4.237 0.523; H -2.758 -1.769 -1.063; H 0.244 -3.276 -1.026; H -1.983 -2.363 -3.152; H 0.814 -1.645 -4.495; H 0.407 1.310 1.398", "its_clusters_with_outer_waters": [{"hydrogen_bonds_given_to_the_outer_waters": 6, "hydrogen_bonds_taken_from_them": 5, "ωB97M-V_charge_on_them_e": 0.32, "B3LYP-D4_bonds_to_the_centre_Å": {"O of H₃SiO₄": [1.368, 1.372], "OH": [1.365]}, "ωB97M-V_chemical_potential_less_that_with_no_outer_waters_kJ_per_mol": -5.9}], "the_first_cluster's_B3LYP-D4_atoms_Å": "B 0.000 0.000 0.000; O -2.642 -1.179 2.778; Si -2.446 -1.069 1.166; O -0.991 -0.432 0.838; O -2.487 -2.582 0.546; O -3.628 -0.123 0.557; O 0.248 -0.586 -1.215; Si -0.390 -1.799 -2.113; O -0.558 -3.180 -1.262; O -1.832 -1.282 -2.677; O 0.707 -2.024 -3.295; O 0.794 1.050 0.363; H -2.375 -0.389 3.338; H -3.353 -2.955 0.219; H -3.495 0.297 -0.343; H -1.245 -3.129 -0.552; H -2.597 -1.926 -2.773; H 0.475 -2.636 -4.048; H 0.477 1.491 1.192; O -6.101 -1.453 0.935; H -5.365 -0.838 0.726; H -5.920 -1.696 1.874; O -0.468 1.933 -3.876; H 0.335 1.387 -4.067; H -0.504 2.584 -4.593; O -4.830 -3.422 -0.397; H -5.433 -2.777 0.067; H -5.139 -4.310 -0.159; O 1.750 0.353 -4.271; H 1.442 -0.536 -3.977; H 1.982 0.242 -5.205; O -3.914 -2.866 -2.930; H -3.704 -3.711 -3.356; H -4.281 -3.105 -2.045; O -0.070 3.136 -1.423; H -0.241 2.716 -2.301; H 0.397 2.451 -0.906; O -1.902 0.939 4.181; H -1.331 0.692 4.925; H -1.329 1.482 3.584; O -2.014 3.378 0.488; H -1.394 3.339 -0.285; H -2.268 4.310 0.564; O 0.006 -3.665 -5.274; H -0.309 -3.176 -6.051; H 0.739 -4.208 -5.607; O -0.395 2.390 2.410; H -1.021 2.835 1.774; H 0.118 3.105 2.816; O -3.133 0.949 -1.807; H -3.911 1.084 -2.369; H -2.637 0.205 -2.225; O -5.212 -2.016 3.523; H -4.279 -1.759 3.345; H -5.174 -2.960 3.742"}], "run_times": ["a search by a learned potential (OrbMol-v2, with a cheap continuum), with single points and forces by B3LYP-D4 in C-PCM water in PySCF, 2 runs (16 to 22 atoms): 198 to 390 s each on 16 vCPUs (AMD EPYC).", "relaxation of the likeliest forms by B3LYP-D4 in C-PCM water, in PySCF, 2 runs (16 to 22 atoms): 260 to 670 s each on 8 vCPUs (AMD EPYC).", "a search by a learned potential (OrbMol-v2, with a cheap continuum), with single points by B3LYP-D4 in C-PCM water in PySCF, 2 runs (3 to 9 atoms): 18 to 60 s each on 8 vCPUs (AMD EPYC).", "relaxation of the likeliest forms by B3LYP-D4 in C-PCM water, in PySCF, 2 runs (3 to 9 atoms): 17 to 154 s each on 4 vCPUs (AMD EPYC).", "vibrations by B3LYP-D4 in C-PCM water, in PySCF, 2 runs (3 to 9 atoms): 5 to 172 s each on 4 vCPUs (AMD EPYC).", "def2-TZVPD single points in PySCF, in four functionals in SMD water, and in ωB97M-V also in C-PCM and a vacuum, 13 runs (3 to 22 atoms): 11 to 938 s each on 4 vCPUs (AMD EPYC, Intel Xeon).", "vibrations by B3LYP-D4 in C-PCM water, in PySCF, 3 runs (13 to 22 atoms): 69 to 634 s each on 16 vCPUs (AMD EPYC).", "a search for forms with more bound waters by a learned potential (OrbMol-v2, with a cheap continuum), with single points by B3LYP-D4 in C-PCM water in PySCF, 2 runs (16 to 22 atoms): 34 to 58 s each on 8 vCPUs (AMD EPYC).", "a search of outer waters by a learned potential (OrbMol-v2, with a cheap continuum), 5 runs (45 to 55 atoms): 536 to 856 s each on 32 vCPUs (AMD EPYC, Intel Xeon).", "relaxation with outer waters by B3LYP-D4 in C-PCM water, in PySCF, 5 runs (45 to 55 atoms): 342 to 1,366 s each on 16 vCPUs (AMD EPYC, Intel Xeon).", "vibrations with outer waters by B3LYP-D4 in C-PCM water, in PySCF, 8 runs (45 to 55 atoms): 1,201 to 1,765 s each on 32 vCPUs (AMD EPYC, Intel Xeon).", "def2-TZVPD single points in PySCF, in three functionals in SMD water, 4 runs (45 to 49 atoms): 561 to 746 s each on 16 vCPUs (AMD EPYC, Intel Xeon).", "def2-TZVPD single points in PySCF, in three functionals in SMD water (55 atoms): 676 s on 32 vCPUs (AMD EPYC)."]}